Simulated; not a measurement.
{"formula": "K3Mn2Br2Cl5", "space_group": "I4/mmm", "property": "effective masses", "method": {"name": "r²SCAN+U+rVV10 without spin–orbit coupling or phonons, as the bare bands' conductivity masses, averaged over each edge's carriers at 300 K", "program": "The DFT code and BoltzTraP2 26.3.1"}, "notes": ["A carrier's mass is the harmonic mean over directions.", "The distance to the next band is the least at one k-point, among the states within 0.1 eV of the edge.", "The moments are held in their order, which a real crystal may have lost at 300 K. Another order, even of nearly the same energy, can halve or double a heavy mass.", "Values are capped at 50 mₑ. A heavier mass is only rough, and the interpolation's noise can make it far too light.", "These masses can depend strongly on the U, and with the same U two codes differed by a quarter in one of our tests. Real carriers in such a crystal may hop as small polarons, which are left out.", "The remaining notes are on the crystal's structure and ground state.", "In our tests on five chlorides and bromides, the gap in r²SCAN with a U was up to 1.5 eV too narrow.", "r²SCAN+U+rVV10 can choose the wrong magnetic order, or give one to a crystal that really has none."], "caution": "Some of these results are doubtful; see the notes after them.", "values": {"electron_mass_mₑ": 2.5, "electron_masses_by_direction_mₑ": {"in the ab plane": 1.7, "along c": "over 50"}, "electron_density_of_states_mass_mₑ": 5.4, "effective_density_of_conduction_states_at_300_K_per_cm3": 3.1e+20, "distance_to_the_next_conduction_band_of_its_spin_eV": 0.0, "hole_mass_mₑ": 3.9, "hole_masses_by_direction_mₑ": {"in the ab plane": 5.7, "along c": 2.5}, "hole_density_of_states_mass_mₑ": 5.2, "effective_density_of_valence_states_at_300_K_per_cm3": 3e+20, "distance_to_the_next_valence_band_of_its_spin_eV": 0.0}, "structure": {"cell": {"a": 5, "c": 26.143}, "sites": [["K", "2a", 0, 0, 0], ["K", "4e", 0, 0, 0.1773], ["Mn", "4e", 0, 0, 0.4025], ["Br", "4e", 0, 0, 0.3015], ["Cl", "2b", 0, 0, 0.5], ["Cl", "8g", 0, 0.5, 0.0934]], "relaxed_in": "r²SCAN+U+rVV10 (U = 1.7 eV on Mn)", "starting_structure": "a calculated one from the Alexandria database"}, "ground_state": {"method": "r²SCAN+U+rVV10", "program": "dft", "energy_above_hull_meV_per_atom": 8, "magnetic_order": "antiferromagnetic"}, "notes_on_the_results": {"notes": ["Electrons: 1.72 mₑ in the ab plane and 57 along c, with a harmonic mean of 2.55. Their density-of-states mass, with all bands and valleys, is 5.35 mₑ. Two bands of one spin meet at the edge, to within 5 meV.", "The magnetic cell is twice as large as the crystal's primitive cell. That folds the bands, so the next band can be the same one, brought from another wavevector."], "on_the_method": {"known_error": "We have no test on magnets or on bands as narrow as its holes', whose masses depend strongly on the functional and the U, and whose real carriers often hop as small polarons."}}, "run_times": {"this_property": ["r²SCAN+U+rVV10 single point with band energies, 7 runs (24 atoms, 64 k-points, spin-polarised): from 14 s (bands at 27 k-points) to 3.6 min (bands at 320 k-points) on 16 vCPUs, summing to 13 min.", "BoltzTraP2, band interpolation and Boltzmann transport (24 atoms, 24 bands, 423 irreducible k-points): 13 s on 4 vCPUs (AMD EPYC).", "Together these used 3.4 vCPU-hours."]}}